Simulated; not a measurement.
{"formula": "Sb2Te2S", "space_group": "Pnma", "property": "orbital make-up of the electronic states", "method": {"name": "r²SCAN+rVV10, with Löwdin's projections of the states", "program": "our DFT code", "known_error": "In our tests on 61 crystals, our DFT code and VASP agreed within 0.05 eV on a centre and 1 point on a share nine times in ten, but another choice of orbitals often changes a share by 10 to 60% of itself, and typically moves a centre by 0.1 eV, or by 0.3 for an early metal's d and 0.7 for a metal's p."}, "notes": ["Our DFT code projects the states on free atoms' orbitals, made orthogonal by Löwdin's method, and our own script averages over energy, so counts and shares are approximate.", "A shell's centre is the mean energy of the middle 80% of its filled states, over all its element's atoms, and its marks are the means around their 10% and 90% points. Its count includes its share of the bonds, so a formally empty shell has one too.", "Energies are from the valence-band top, and states are counted down to −17 eV. A shell may have gaps between its marks, so its centre is a mean and needn't be a level. Weight in a distant band can pull a mark far out, and the centre too.", "The shares of the highest filled and the lowest empty state are means over any states that are degenerate with them. Those within 0.3 eV can differ, since a flatter band nearby can outweigh that state.", "The rest of the states lies in shells that aren't named, such as most elements' outer s, or in no orbital, as between the atoms.", "These states are calculated without spin–orbit coupling, which would split Sb 5p and Te 5p.", "The remaining notes are on the crystal's structure and ground state.", "Without spin–orbit coupling, a narrow gap in r²SCAN+rVV10 of a compound of Sb, Te, Hg or Tl can be too wide as well as too narrow."], "caution": "The crystal's structure or ground state is in some doubt; see the notes after the results.", "values": {"filled_shells": {"Sb 5s": {"electrons_per_atom": 1.9, "centre_eV": -8.84, "lower_mark_eV": -13.0, "upper_mark_eV": -2.3}, "Sb 5p": {"electrons_per_atom": 2.7, "centre_eV": null, "lower_mark_eV": null, "upper_mark_eV": -1.5}, "Te 5s": {"electrons_per_atom": 1.9, "centre_eV": -10.93, "lower_mark_eV": -12.1, "upper_mark_eV": -6.7}, "Te 5p": {"electrons_per_atom": 4.3, "centre_eV": -2.36, "lower_mark_eV": -5.8, "upper_mark_eV": -0.6}, "S 3p": {"electrons_per_atom": 4.6, "centre_eV": -3.05, "lower_mark_eV": -6.7, "upper_mark_eV": -1.2}}, "shares_within_0.3_eV_of_the_valence_band_top_percent": {"Te 5p": 58, "Sb 5p": 16, "Sb 5s": 13, "S 3p": 10, "Te 5s": 1, "the rest": 2}, "shares_within_0.3_eV_of_the_conduction_band_bottom_percent": {"Sb 5p": 58, "Te 5p": 25, "Te 5s": 6, "Sb 5s": 5, "S 3p": 3, "the rest": 3}, "shares_of_the_highest_filled_state_percent": {"Te 5p": 41, "Sb 5p": 29, "S 3p": 15, "Sb 5s": 12, "Te 5s": 2, "the rest": 2}, "shares_of_the_lowest_empty_state_percent": {"Sb 5p": 42, "Te 5p": 38, "Sb 5s": 9, "Te 5s": 6, "S 3p": 3, "the rest": 3}}, "structure": {"cell": {"a": 9.621, "b": 6.054, "c": 10.923}, "sites": [["Sb", "4c", 0.0629, 0.25, 0.2275], ["Sb", "4c", 0.174, 0.25, 0.5832], ["Te", "4c", 0.3692, 0.25, 0.0688], ["Te", "4c", 0.4574, 0.25, 0.6632], ["S", "4c", 0.2623, 0.25, 0.3717]], "relaxed_in": "r²SCAN+rVV10", "starting_structure": "a calculated one from the Alexandria database"}, "ground_state": {"method": "r²SCAN+rVV10", "program": "our DFT code", "energy_above_hull_meV_per_atom": 69, "magnetic_order": "none"}, "notes_on_the_results": {"notes": ["Part of Sb 5p lies far down, among the s bands, which pull its lower mark down to −10.2 eV, and can pull its centre too, which comes out at −4.01 eV, so neither is given as a value.", "The remaining notes are on the crystal's structure and ground state.", "Another structure of this formula, one built by analogy with a form of Sb₂Te₂Se, in space group R-3m, whose strongest bonds, judged by their lengths, form layers, lies 67 meV per atom below the crystal.", "The ground state's band edges weren't searched for again with spin–orbit coupling, so its gap with that may be too wide."]}, "run_times": {"this_property": ["Our DFT code, r²SCAN+rVV10 single point with density of states (20 atoms, 45 k-points, 270-point k-mesh for the density of states): 47 s on 16 vCPUs (AMD EPYC)."]}}